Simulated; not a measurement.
{"formula": "KBaY(BO3)2", "space_group": "R3m", "property": "refractive index and optical absorption", "method": {"name": "r²SCAN by independent particles, moved to HSE06's gap, without excitons, local fields, phonons or spin–orbit coupling", "program": "dft", "known_error": "In our tests on 54 crystals with direct gaps over 1.2 eV, it missed the refractive index measured below the gap by 3% on average, while Abbe numbers were about a quarter too high, and absorption near the edge was often only half the measured."}, "notes": ["The remaining notes are on the crystal's structure and ground state.", "The gap in r²SCAN is typically 20 to 30% too narrow, by our tests."], "values": {"refractive_index_at_long_wavelengths": 1.72, "electronic_permittivity": 2.97, "refractive_index_at_589_nm": 1.74, "refractive_index_at_589_nm_by_polarisation": {"across c": 1.76, "along c": 1.7}, "birefringence_at_long_wavelengths": 0.058, "birefringence_at_589_nm": 0.061, "abbe_number": 58, "onset_of_direct_absorption_at_1_per_μm_eV": 6.9, "onset_above_band_gap_eV": 1.11, "onset_of_direct_absorption_at_10_per_μm_eV": 7.4, "direct_absorption_at_589_nm_per_μm": 0, "efficiency_of_an_ideal_solar_cell_0.5_μm_thick_by_direct_absorption_percent": 0.0}, "structure": {"cell": {"a": 5.437, "c": 17.707}, "sites": [["K", "3a", 0, 0, 0], ["Ba", "3a", 0, 0, 0.4289], ["Y", "3a", 0, 0, 0.2218], ["B", "3a", 0, 0, 0.634], ["B", "3a", 0, 0, 0.8092], ["O", "9b", 0.1465, 0.8535, 0.8087], ["O", "9b", 0.1865, 0.8135, 0.3002]], "relaxed_in": "r²SCAN", "starting_structure": "a calculated one from the Materials Project"}, "ground_state": {"method": "r²SCAN", "program": "dft", "energy_above_hull_meV_per_atom": 0, "magnetic_order": "none"}, "notes_on_the_results": {"notes": ["Every transition is moved up by 1.04 eV, which makes the least direct gap 5.79 eV, as in HSE06. That is also its band gap.", "The transition across r²SCAN's least direct gap, at Γ, is forbidden or nearly so: its Kane energy 2|p|²/m is under 0.01 eV. The first transition at that point whose mean Kane energy is 1 eV or more lies 1.09 eV higher.", "Direct absorption that is under 1 per μm, but can still matter in a thick piece, begins at the least direct gap of 5.79 eV.", "Some polarisation reaches 1 per μm at 6.88 eV, and at 7.02 eV all of them do, a spread of 0.14 eV. By axis, it is first reached at 6.88 eV across c and 7.02 eV along c.", "Up to 13 eV, the mean ε₂, smoothed by 0.1 eV, has a peak of 4.7 at 9.8 eV.", "The onsets share the error of HSE06's gap. In our tests on crystals other than halides to which it gave 4 to 6 eV, HSE06 missed 14 measured band gaps by 0.4 eV on average, nearly always too narrow, and 28 edges of absorption by as much, either way."]}, "run_times": {"this_property": ["HSE06 single point with band energies (11 atoms, 50 k-points, bands at 1 k-point): 6 s on 16 vCPUs (AMD EPYC).", "r²SCAN single point with independent-particle optics (11 atoms, 100 k-points, 80 bands, k·p interpolation between the k-points): 35 s on 4 vCPUs (Intel Xeon).", "r²SCAN single point with independent-particle optics (11 atoms, 100 k-points, 1 k-point for the optics, 32 empty bands): 10 s on 4 vCPUs (AMD EPYC).", "Together these used 4.6 vCPU-minutes."]}}